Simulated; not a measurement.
{"formula": "SrBi2Ta2O9", "space_group": "Cmc2_1", "property": "relaxed structure and formation energy", "method": {"name": "r²SCAN+rVV10", "program": "dft", "known_error": "On layered crystals in our tests, it missed measured formation enthalpies by 0.08 eV per atom and volumes by 1.9% on average. Its competing phases and elements may have used one too. Put on one zero, their energies agreed within 0.13 meV per atom in nine of ten, but about one magnetic run in fifty ended in another state."}, "notes": ["The values with spin–orbit coupling rest on a further run, with no atom moved. All the others leave it out. In our tests on four compounds of Pb, formation energies lay 0.12 eV per atom below measured enthalpies on average without the coupling, and 0.03 below with it.", "The hull is built from a list of measured and predicted phases of these elements, in the same method. Most of those were relaxed by a learned potential and then loosely by DFT, which in a few left the potential's cell as it was.", "In our tests the cohesive energies of 22 transition metals missed by 0.4 eV per atom on average, and a compound carries its elements' errors in proportion.", "Without spin–orbit coupling, which lowers free atoms of Tl, Pb, Bi and Po, the cohesive energy is too high.", "A label such as O1 counts that element's sites, in the structure's order.", "A crystal with this formula and space group has been made, but this one began from another, predicted structure, and needn't have the same arrangement of atoms.", "Without spin–orbit coupling, a wide gap in r²SCAN+rVV10 of an oxide of Bi is typically within about 10% of the measured edge of absorption.", "With spin–orbit coupling a gap in r²SCAN+rVV10 is usually too narrow, so it needn't be nearer the real one than the gap without."], "caution": "Some of these results are doubtful; see the notes after them.", "structure": {"cell": {"a": 30, "b": 5.529, "c": 5.512}, "sites": [["Sr", "4a", 0, 0.2452, 0], ["Bi", "8b", 0.1978, 0.2712, 0.564], ["Ta", "8b", 0.0691, 0.2536, 0.5001], ["O", "4a", 0, 0.2089, 0.5018], ["O", "8b", 0.0556, 0.5009, 0.7503], ["O", "8b", 0.0685, -0.0011, 0.2522], ["O", "8b", 0.131, 0.324, 0.5017], ["O", "8b", 0.2154, 0.39, 0.2151]], "relaxed_in": "r²SCAN+rVV10", "before_relaxation": {"source": "a calculated one from the Materials Project", "space_group": "Cmc2_1", "cell": {"a": 29.853, "b": 5.598, "c": 5.701}, "sites": [["Sr", "4a", 0, 0.2472, 0], ["Bi", "8b", 0.2028, 0.2458, 0.4719], ["Ta", "8b", 0.0696, 0.2517, 0.5001], ["O", "4a", 0, 0.2247, 0.4968], ["O", "8b", 0.0592, 0.4996, 0.748], ["O", "8b", 0.0667, 0.0002, 0.2473], ["O", "8b", 0.1331, 0.2952, 0.4966], ["O", "8b", 0.226, 0.493, 0.2136]]}}, "values": {"formation_energy_eV_per_atom": -2.539, "energy_above_hull_meV_per_atom": 120, "cohesive_energy_eV_per_atom": 6.06, "band_gap_eV": 2.67, "gap_is_direct": false, "least_direct_gap_eV": 2.71, "density_g_per_cm3": 7.35, "volume_Å3_per_atom": 16.33, "magnetic_order": "none", "formation_energy_with_spin_orbit_eV_per_atom": -2.482, "band_gap_with_spin_orbit_eV": 2.4, "least_direct_gap_with_spin_orbit_eV": 2.44, "dimensions_of_bonding": 2, "is_polar": true, "nearest_neighbours_Å": {"Ta–O": 1.9, "Bi–O": 2.05, "Sr–O": 2.51}, "neighbours": {"Sr": "12 O at 2.51 to 3.02 Å [SrO₁₂ cuboctahedron]", "Bi": "4 O (3 at 2.05 to 2.12 and 1 at 2.87 Å) [BiO₃ trigonal pyramid]", "Ta": "6 O at 1.90 to 2.09 Å [TaO₆ octahedron, uneven bonds, angles 83 to 99°]", "O1": "2 Ta at 2.09 Å (166° apart) and 4 Sr at 2.51 to 3.02 Å", "O2 and O3": "2 Ta at 1.96 to 1.98 Å (156 to 179° apart) and 2 Sr at 2.58 to 2.83 Å", "O4": "1 Ta at 1.90 Å and 1 Bi at 2.05 Å (Ta–O–Bi 158°)", "O5": "3 Bi (1 at 2.10, 1 at 2.12 and 1 at 2.87 Å, the nearest two 125° apart)"}, "shortest_distances_of_other_pairs_Å": {"Sr–Ta": 3.45, "Bi–Bi": 3.74, "Sr–Sr": 3.87, "Ta–Ta": 3.88, "Bi–Ta": 3.88}, "lowest_mixture_of_other_formulas": [{"formula": "Bi4Ta2O11", "space_group": "P-1", "share_of_atoms": 0.607, "formation_energy_eV_per_atom": -2.154, "structure_is_from": "the Materials Project"}, {"formula": "Sr2Ta2O7", "space_group": "Cmc2_1", "share_of_atoms": 0.393, "formation_energy_eV_per_atom": -3.378, "structure_is_from": "the Materials Project"}], "energy_above_that_mixture_meV_per_atom": 95}, "measured": ["Measured: band gap 3.94 eV (photoconductivity).", "Measured: density 8.785 g/cm³ (orthorhombic layered perovskite, theoretical density from lattice constants).", "Measured: density 8.801 g/cm³ (from XRD lattice parameters).", "Measured: volume 13.65 Å³/atom (diffraction).", "Measured: volume 13.63 Å³/atom (diffraction).", "Measured: volume 13.64 Å³/atom (diffraction)."], "notes_on_the_results": {"notes": ["DFT reaches this structure both by itself and after a learned potential has taken the relaxation's first steps. No distortion of lower symmetry was looked for, except any that an order of spins or orbitals brings, so the crystal may be unstable against one.", "The crystal's relaxation moved far from the starting structure.", "Through its 12 O, Sr shares faces with 4 Sr and 8 Ta, and corners with 4 Sr. Through its 4 O, Bi shares corners with 6 Bi (Bi–O–Bi 113 to 125°) and 1 Ta. Through its 6 O, Ta shares faces with 4 Sr, and corners with 1 Bi and 5 Ta (Ta–O–Ta 156 to 179°).", "The strongest bonds, judged by their lengths, form layers, and the shortest contact between those is Bi–O at 2.87 Å.", "The formation energy is relative to fcc Sr (ferromagnetic in r²SCAN+rVV10, unlike the real metal; the moments lower that metal by about 8 meV per Sr atom), rhombohedral Bi, bcc Ta and O₂ molecules.", "The crystal lies 120 meV per atom above another structure of this formula, a measured one (COD 1525918) in space group Cmc2_1 too but with its atoms arranged differently. That structure has a formation energy of −2.659 eV per atom and 13.6 Å³ per atom, and is listed with 28 atoms in its primitive cell. On its own mesh of k-points, that structure's gap is 3.0 eV in r²SCAN+rVV10.", "No moments survive from a start with parallel spins.", "The band gap is indirect, from Γ to a point near k = (0, 0.44, 0.36). The least direct gap lies at a point near k = (0, 0.44, 0.36). Here k is in the reciprocal axes of the conventional cell."]}, "run_times": {"relaxation_and_ground_state": ["The learned potential PET-MAD, first guess at the structure, which DFT may not use (28 atoms): 21 s on 4 vCPUs (AMD EPYC).", "r²SCAN+rVV10 single point, 2 runs (28 atoms, 20 k-points, spin-polarised): 16 to 18 s each on 16 vCPUs (AMD EPYC).", "r²SCAN+rVV10 single point (28 atoms, 24 k-points): 25 s on 4 vCPUs (AMD EPYC).", "r²SCAN+rVV10 relaxation, 3 runs (28 atoms): from 18 s (96 k-points, 2 steps) to 34 s (20 k-points, 9 steps) on 16 vCPUs (AMD EPYC), summing to 85 s.", "r²SCAN+rVV10 single point with band energies, 3 runs (28 atoms, 20 k-points): from 23 s (bands at 48 k-points) to 28 s (bands at 40 k-points) on 16 vCPUs (AMD EPYC), summing to 79 s.", "r²SCAN+rVV10+SOC single point with band energies, 2 runs (28 atoms, 24 k-points): 34 s (bands at 11 k-points) and 55 s (with a search for the band edges over many further k-points) on 16 vCPUs (AMD EPYC).", "Together these used 80 vCPU-minutes."]}}